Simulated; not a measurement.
{"material": "amorphous SiO₂/largely crystalline HfO₂ with an oxide layer of 75% La and 25% Hg", "family": "dipole layers between amorphous silica and largely crystalline hafnia", "design": {"dopant": "La", "codopant": "Hg", "share": 25}, "added_cations_1e14_per_cm2": {"Hg": 1.81, "La": 5.44}, "method": "Learned potentials made this structure. NEP89 quenched the two films, and PET-MAD relaxed them, and then, with every mass set to 25 u, melted the middle of the stack at 5000 K, held it at 3200 K for 4.5 ps, cooled it to 1400 K in 9 ps and then to 100 K, and relaxed it. r²SCAN at 500 eV (PAW, Γ point, dipole correction) then relaxed it for up to 12 steps, towards 0.12 eV/Å. Atoms tagged 0 stayed where the potentials put them, and those tagged 2 moved as one body. The undoped stacks' and crystalline oxides' values were calculated beforehand in the DFT code, with the same PAW files. A threshold shift is the vacuum step of a blank, which is the same stack with a layer of HfO₂, less this stack's.", "check_against_measurements": "This method missed its check: for six elements, differences between mean shifts were 0.32 V off, where 0.25 was allowed and predicting no change gives 0.44. That supports a large change's direction, and not its size. The other quantities are unchecked. No measured shift was compared for Hg.", "limits": "There is no silicon channel, gate metal or fixed charge, and the layer was put at the interface by hand. The potentials have no explicit long-range electrostatics. PET-MAD's energies favour large dipoles more than r²SCAN's do, so it probably exaggerates differences between layers. The slab's free faces can set its gap. The melt's height is fixed by an assumed volume for each oxide, which the added thickness mostly repeats.", "note": "This is one small glass. Its step scatters from glass to glass by 0.6 to 1.2 V, depending on the layer, so only the mean of many is a prediction. A state's shares are as the DFT code divides it among the atoms, and another division would give other shares.", "zero_of_the_shifts": "The blank only adds HfO₂ to HfO₂, which should shift nothing, yet its vacuum step lies 0.26 ± 0.05 V from that of the stack with no layer, for an unknown cause. So the zero of these shifts is unsure by about that much, and those from the blank were mostly more negative than the measured ones.", "threshold_shift_of_all_cells_V": {"mean": -0.756, "standard_error": 0.068, "cells": 102, "mean_from_the_stack_with_no_layer": -0.483}, "r2SCAN": {"vacuum_step_hafnia_less_silica_eV": -2.156, "slab_gap_eV": 1.325, "highest_filled_state_shares": {"O": 0.96, "Si": 0.03, "Hf": 0.0, "La": 0.01, "Hg": 0.0}, "lowest_empty_state_shares": {"O": 0.46, "Si": 0.01, "Hf": 0.02, "La": 0.02, "Hg": 0.49}, "threshold_shift_V": 0.773, "largest_force_left_eV_per_angstrom": 0.333, "dopants": {"Hg": {"effective_coordination_number": 2.71, "oxygen_bond_angstrom": 2.154, "share_of_its_oxygens_on_Si": 0.17, "share_of_its_oxygens_on_Hf": 0.67}, "La": {"effective_coordination_number": 4.89, "oxygen_bond_angstrom": 2.399, "share_of_its_oxygens_on_Si": 0.52, "share_of_its_oxygens_on_Hf": 0.44}}, "Si_O_Si_bridges": 41, "oxygens_on_one_Si": 14, "O_O_bonds": 0}, "structure_from_the_learned_potentials": {"cell_angstrom": [10.5, 10.5, 30.0], "elements": "O O O O O O O O Si O Si O O O Si O Si O O Si O Si O O Si Si Si O O O Si O O O Si O Si O O O Si O O O O O O O O Si Si Si Si O Si O O O O Si O O Si O Si O Si O O O Si Si Hf O O Hf Hf O O O O Hf O O O O O Hf O Hf O O O O Hf O O Hf O Hf O Hf O O O O O O Hf O O O O Hf Hf Hf O Hf O O Hf O O O Hf O Hf O O O Hf Hf O O Hf O Hf O O O Hf O Hf O O O O La O O La La Hg Hg O O La La O La O O O", "tags": "0010101011011011001010000001111001010101011010001010001011110011101010112121222212122121111211212112121222112222121121221121221221221121111212111111111111111111111", "positions_angstrom": [[5.346, 7.885, 5.785], [6.791, 5.822, 6.186], [6.992, 2.335, 10.288], [0.037, 2.566, 7.001], [6.554, 7.838, 9.967], [3.437, 4.273, 8.42], [5.67, 6.315, 11.917], [1.665, 0.792, 6.033], [3.487, 9.349, 11.381], [7.089, 5.138, 9.921], [1.586, 2.216, 6.795], [8.24, 6.744, 11.623], [2.284, 1.43, 13.22], [2.336, 8.826, 7.531], [9.87, 10.232, 11.306], [2.063, 2.801, 10.637], [7.77, 0.373, 6.634], [4.191, 5.452, 6.162], [1.31, 8.126, 14.863], [1.474, 7.513, 8.008], [3.981, 7.466, 14.727], [8.383, 5.905, 6.455], [7.542, 0.557, 8.229], [5.347, 9.317, 7.982], [9.937, 8.491, 6.245], [5.214, 8.133, 9.096], [2.143, 9.734, 6.17], [9.522, 5.086, 13.272], [9.453, 9.686, 12.776], [4.025, 8.5, 10.098], [8.355, 9.555, 13.982], [5.153, 6.782, 8.181], [8.458, 3.424, 8.32], [5.125, 2.07, 12.317], [2.932, 2.97, 9.235], [2.921, 0.311, 10.906], [5.375, 6.476, 6.584], [8.572, 0.197, 10.535], [8.534, 5.994, 8.08], [2.18, 8.491, 11.855], [9.028, 3.075, 6.823], [1.755, 9.58, 18.608], [9.614, 4.866, 10.396], [8.937, 9.77, 6.335], [0.358, 6.691, 11.822], [9.098, 7.178, 5.708], [3.725, 9.862, 5.729], [1.899, 6.135, 7.228], [0.399, 0.955, 11.498], [8.52, 4.809, 9.191], [7.306, 0.804, 9.79], [2.922, 4.879, 6.989], [5.168, 9.394, 6.353], [10.449, 7.977, 7.7], [2.982, 9.414, 17.432], [0.84, 8.941, 5.466], [5.843, 0.292, 10.346], [8.298, 8.013, 14.546], [0.025, 9.009, 10.492], [1.963, 1.441, 11.616], [6.382, 10.398, 5.92], [2.355, 1.893, 8.182], [1.042, 7.83, 10.939], [4.403, 2.482, 9.729], [2.599, 7.307, 15.466], [8.192, 1.866, 6.126], [5.458, 1.885, 10.777], [2.261, 3.598, 6.197], [1.622, 7.191, 9.567], [8.988, 4.465, 5.971], [9.527, 5.744, 11.823], [6.825, 6.457, 10.833], [3.909, 2.442, 24.109], [9.54, 2.48, 18.853], [2.62, 4.195, 24.479], [5.593, 7.525, 18.898], [1.244, 4.193, 23.009], [0.121, 9.444, 22.712], [7.901, 5.937, 22.518], [7.896, 9.438, 22.518], [6.791, 2.561, 18.945], [3.906, 9.442, 24.109], [9.562, 9.54, 18.831], [5.374, 5.942, 22.711], [5.06, 7.692, 24.53], [6.745, 4.185, 20.954], [2.648, 9.442, 22.526], [5.479, 4.171, 19.377], [1.507, 7.764, 20.78], [0.176, 4.218, 19.16], [0.327, 0.903, 16.954], [7.866, 7.69, 24.47], [4.221, 9.536, 18.509], [4.212, 5.667, 18.668], [1.243, 7.694, 23.01], [9.27, 7.697, 20.513], [2.615, 0.692, 24.48], [2.904, 9.449, 20.399], [1.636, 2.584, 18.835], [3.911, 5.942, 24.107], [6.759, 0.748, 20.834], [6.495, 4.193, 23.004], [6.763, 9.404, 19.072], [10.306, 7.694, 24.534], [5.062, 4.192, 24.531], [2.618, 7.695, 24.482], [4.283, 2.57, 18.734], [1.476, 4.216, 20.849], [9.154, 9.442, 24.101], [2.651, 5.946, 22.525], [0.124, 2.444, 22.713], [5.37, 9.444, 22.714], [4.003, 4.189, 20.757], [9.156, 2.443, 24.102], [5.62, 0.772, 18.961], [0.238, 0.795, 18.927], [5.057, 0.693, 24.533], [2.914, 2.417, 20.385], [7.864, 0.694, 24.466], [10.304, 0.693, 24.53], [0.09, 7.579, 18.898], [6.161, 7.764, 17.064], [7.867, 4.195, 24.479], [6.216, 0.58, 17.077], [6.487, 0.694, 23.001], [7.898, 2.451, 22.518], [8.209, 9.48, 20.459], [0.127, 5.945, 22.718], [10.309, 4.191, 24.532], [1.511, 0.672, 20.771], [1.241, 0.693, 23.009], [9.156, 5.941, 24.104], [6.739, 5.795, 18.955], [9.046, 10.451, 15.148], [6.49, 7.694, 23.0], [4.007, 7.705, 20.336], [2.853, 5.965, 20.328], [6.74, 7.601, 20.848], [4.043, 0.663, 20.471], [2.649, 2.44, 22.527], [8.129, 5.946, 20.426], [5.372, 2.444, 22.713], [8.181, 2.427, 20.432], [9.258, 4.183, 20.696], [9.469, 5.86, 18.859], [4.434, 9.466, 12.658], [9.296, 0.722, 20.614], [2.749, 3.902, 16.85], [1.495, 5.909, 18.843], [6.813, 9.996, 13.814], [7.888, 9.232, 16.897], [10.218, 6.286, 15.204], [6.494, 2.759, 16.135], [9.024, 3.068, 16.437], [0.295, 4.171, 16.936], [2.811, 7.858, 17.026], [5.837, 7.711, 13.657], [0.882, 0.002, 14.953], [4.412, 2.877, 15.677], [4.633, 0.899, 14.12], [9.955, 7.699, 17.033], [2.101, 5.757, 15.579], [2.975, 10.394, 16.174]]}, "structure_after_r2SCAN": {"cell_angstrom": [10.5, 10.5, 30.0], "elements": "O O O O O O O O Si O Si O O O Si O Si O O Si O Si O O Si Si Si O O O Si O O O Si O Si O O O Si O O O O O O O O Si Si Si Si O Si O O O O Si O O Si O Si O Si O O O Si Si Hf O O Hf Hf O O O O Hf O O O O O Hf O Hf O O O O Hf O O Hf O Hf O Hf O O O O O O Hf O O O O Hf Hf Hf O Hf O O Hf O O O Hf O Hf O O O Hf Hf O O Hf O Hf O O O Hf O Hf O O O O La O O La La Hg Hg O O La La O La O O O", "tags": "0010101011011011001010000001111001010101011010001010001011110011101010112121222212122121111211212112121222112222121121221121221221221121111212111111111111111111111", "positions_angstrom": [[5.346, 7.885, 5.785], [6.791, 5.822, 6.186], [7.011, 2.336, 10.27], [0.037, 2.566, 7.001], [6.568, 7.861, 9.957], [3.437, 4.273, 8.42], [5.803, 6.361, 11.975], [1.665, 0.792, 6.033], [3.484, 9.336, 11.368], [7.113, 5.146, 9.958], [1.586, 2.216, 6.795], [8.34, 6.809, 11.549], [2.161, 1.32, 13.133], [2.336, 8.826, 7.531], [9.898, 10.27, 11.178], [2.132, 2.837, 10.666], [7.77, 0.373, 6.634], [4.191, 5.452, 6.162], [1.531, 7.87, 14.659], [1.474, 7.513, 8.008], [4.171, 7.0, 14.562], [8.383, 5.905, 6.455], [7.542, 0.557, 8.229], [5.347, 9.317, 7.982], [9.937, 8.491, 6.245], [5.214, 8.133, 9.096], [2.143, 9.734, 6.17], [9.407, 5.004, 13.191], [9.617, 10.064, 12.784], [4.032, 8.457, 10.129], [8.363, 9.996, 13.834], [5.153, 6.782, 8.181], [8.458, 3.424, 8.32], [5.056, 2.226, 12.2], [2.932, 2.97, 9.235], [3.016, 0.322, 10.877], [5.375, 6.476, 6.584], [8.515, 0.144, 10.546], [8.534, 5.994, 8.08], [2.112, 8.571, 11.838], [9.028, 3.075, 6.823], [1.996, 9.444, 18.355], [9.651, 4.851, 10.363], [8.937, 9.77, 6.335], [0.422, 6.612, 11.887], [9.098, 7.178, 5.708], [3.725, 9.862, 5.729], [1.899, 6.135, 7.228], [0.469, 0.95, 11.109], [8.52, 4.809, 9.191], [7.287, 0.796, 9.779], [2.922, 4.879, 6.989], [5.168, 9.394, 6.353], [10.449, 7.977, 7.7], [3.186, 9.265, 17.174], [0.84, 8.941, 5.466], [5.826, 0.308, 10.358], [8.43, 8.469, 14.424], [-0.109, 8.876, 10.549], [1.975, 1.42, 11.505], [6.382, 10.398, 5.92], [2.355, 1.893, 8.182], [1.015, 7.785, 10.954], [4.421, 2.448, 9.616], [2.789, 7.053, 15.298], [8.192, 1.866, 6.126], [5.459, 1.925, 10.693], [2.261, 3.598, 6.197], [1.609, 7.193, 9.579], [8.988, 4.465, 5.971], [9.548, 5.718, 11.767], [6.888, 6.501, 10.821], [4.021, 2.226, 23.83], [9.685, 2.201, 18.564], [2.732, 3.979, 24.2], [5.764, 7.319, 18.57], [1.356, 3.978, 22.73], [0.234, 9.229, 22.433], [8.013, 5.722, 22.239], [8.008, 9.223, 22.239], [6.957, 2.379, 18.627], [4.018, 9.226, 23.83], [9.798, 9.276, 18.664], [5.487, 5.727, 22.432], [5.172, 7.476, 24.251], [6.879, 3.969, 20.668], [2.76, 9.227, 22.247], [5.615, 3.966, 19.126], [1.648, 7.53, 20.452], [0.258, 3.962, 18.891], [0.499, 0.486, 16.718], [7.978, 7.475, 24.191], [4.46, 9.379, 18.205], [4.326, 5.413, 18.356], [1.355, 7.479, 22.732], [9.41, 7.437, 20.285], [2.727, 0.477, 24.201], [3.071, 9.215, 20.149], [1.779, 2.394, 18.527], [4.024, 5.726, 23.828], [6.878, 0.576, 20.546], [6.607, 3.978, 22.725], [6.948, 9.194, 18.831], [10.418, 7.479, 24.255], [5.174, 3.977, 24.252], [2.73, 7.479, 24.203], [4.446, 2.322, 18.514], [1.593, 3.976, 20.56], [9.266, 9.226, 23.822], [2.763, 5.73, 22.246], [0.236, 2.229, 22.434], [5.482, 9.229, 22.435], [4.125, 3.99, 20.484], [9.268, 2.228, 23.823], [5.759, 0.523, 18.798], [0.411, 0.544, 18.736], [5.17, 0.478, 24.254], [3.028, 2.213, 20.124], [7.976, 0.479, 24.188], [10.416, 0.478, 24.252], [0.241, 7.307, 18.685], [6.401, 7.617, 16.758], [7.979, 3.98, 24.2], [6.502, 0.387, 16.858], [6.599, 0.478, 22.722], [8.01, 2.236, 22.239], [8.387, 9.221, 20.228], [0.239, 5.73, 22.439], [10.421, 3.976, 24.254], [1.652, 0.481, 20.494], [1.353, 0.478, 22.73], [9.268, 5.726, 23.825], [6.864, 5.574, 18.654], [8.982, 10.938, 15.052], [6.602, 7.478, 22.722], [4.147, 7.486, 19.985], [2.976, 5.743, 20.043], [6.87, 7.372, 20.545], [4.187, 0.435, 20.236], [2.762, 2.224, 22.248], [8.238, 5.717, 20.157], [5.484, 2.229, 22.434], [8.33, 2.199, 20.162], [9.391, 3.939, 20.414], [9.599, 5.629, 18.604], [4.374, 9.436, 12.7], [9.432, 0.498, 20.38], [3.006, 3.804, 16.724], [1.629, 5.612, 18.527], [6.851, 10.338, 13.508], [8.194, 9.062, 16.727], [10.387, 6.018, 15.04], [6.618, 2.438, 16.226], [9.666, 2.25, 15.893], [0.145, 3.905, 16.569], [3.043, 7.693, 16.813], [5.958, 7.815, 13.606], [1.083, -0.35, 14.622], [4.697, 2.972, 15.494], [4.688, 0.985, 13.924], [10.13, 7.503, 16.805], [2.179, 5.549, 15.513], [3.167, 10.224, 15.896]]}, "run_times": ["melt and quench of 2 cells with the learned potential PET-MAD, 64 runs (163 atoms): 2,840 to 6,545 s each on 4 vCPUs (AMD EPYC, Intel Xeon).", "r²SCAN relaxation, 112 runs (163 atoms): 130 to 1,193 s each on 16 vCPUs (AMD EPYC, Intel Xeon).", "HSE06 single point, 4 runs (163 atoms): 837 to 1,008 s each on 16 vCPUs (Intel Xeon)."]}